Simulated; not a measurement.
{"formula": "NpCuAs2", "space_group": "P4/nmm", "property": "orbital make-up of the electronic states", "method": {"name": "r²SCAN, with Löwdin's projections of the states", "program": "our DFT code", "known_error": "In our tests on 61 crystals, our DFT code and VASP agreed within 0.05 eV on a centre and 1 point on a share nine times in ten, but another choice of orbitals often changes a share by 10 to 60% of itself, and typically moves a centre by 0.1 eV, or by 0.3 for an early metal's d and 0.7 for a metal's p."}, "notes": ["Our DFT code projects the states on free atoms' orbitals, made orthogonal by Löwdin's method, and our own script averages over energy, so counts and shares are approximate.", "A shell's centre is the mean energy of the middle 80% of its filled states, over all its element's atoms, and its marks are the means around their 10% and 90% points. Its count includes its share of the bonds, so a formally empty shell has one too.", "Energies are from the Fermi level, and states are counted down to −12 eV, or −17 for Np 6d, As 4s and As 4p. A shell may have gaps between its marks, so its centre is a mean and needn't be a level. Weight in a distant band can pull a mark far out, and the centre too.", "In reality the 5f states of Np are much changed by spin–orbit coupling and by correlation, which are left out, so their figures are only a rough guide.", "Densities of states are of both spins, and are converged to about 5%, except beside narrow peaks and in dips. Those at the Fermi level are averaged over about 0.1 eV, so beside a steep edge they take in its tail.", "The rest of the states lies in shells that aren't named, such as most elements' outer s, or in no orbital, as between the atoms. Most metals' empty p shells aren't projected on, so their neighbours' counts and shares take in part of that weight.", "The d shell of Np is wide enough to take in part of the neighbours' states, so its weight in the filled states and at the Fermi level can be too high.", "The remaining notes are on the crystal's structure and ground state.", "A partly filled 5f shell has several states in r²SCAN, and a calculation can end in one that is up to 0.1 eV per atom above the lowest, with another gap and another ranking of the magnetic orders. In our tests, r²SCAN's volumes for metals with moments on uranium, plutonium or americium ran from 6% too small to 15% too large.", "The ground state's moments on neptunium are the spins alone, without the orbital moments that spin–orbit coupling brings. The real moments on neptunium, and their order, may be quite different, and in many such metals they vanish.", "DFT can miss strong correlation in the 5f bands of neptunium, so the real states at the Fermi level may be quite different.", "r²SCAN can give a metal moments that are too large, or that the real one lacks, and can choose the wrong order."], "caution": "The crystal's structure or ground state is in some doubt; see the notes after the results.", "structure": {"origin_choice": 2, "cell": {"a": 3.926, "c": 10.011}, "sites": [["Np", "2c", 0.25, 0.25, 0.2653], ["Cu", "2a", 0.75, 0.25, 0], ["As", "2b", 0.75, 0.25, 0.5], ["As", "2c", 0.25, 0.25, 0.8469]], "relaxed_in": "r²SCAN", "starting_structure": "a calculated one from the Open Quantum Materials Database"}, "values": {"filled_shells": {"Np 6d": {"electrons_per_atom": 2.4, "centre_eV": null, "lower_mark_eV": null, "upper_mark_eV": -1.0}, "Np 5f": {"electrons_per_atom": 4.2, "centre_eV": -0.81, "lower_mark_eV": -1.9, "upper_mark_eV": -0.4}, "Cu 3d": {"electrons_per_atom": 9.7, "centre_eV": -3.26, "lower_mark_eV": -4.5, "upper_mark_eV": -1.9}, "As 4s": {"electrons_per_atom": 1.5, "centre_eV": -11.09, "lower_mark_eV": -12.5, "upper_mark_eV": -6.3}, "As 4p": {"electrons_per_atom": 3.5, "centre_eV": -3.32, "lower_mark_eV": -6.0, "upper_mark_eV": -1.1}}, "states_at_the_fermi_level_per_eV_per_atom": 0.33, "mean_states_per_eV_per_atom_in_ranges_from_the_fermi_level": {"−1.5 to 0 eV": 1.01, "−0.3 to 0 eV": 0.39, "0 to 0.3 eV": 0.29, "0 to 1.5 eV": 0.66}, "shares_at_the_fermi_level_percent": {"Np 5f": 51, "As 4p": 28, "Np 6d": 12, "Cu 3d": 4, "As 4s": 3, "the rest": 2}, "states_at_the_fermi_level_per_eV_per_atom_of_its_element": {"Np 6d": 0.16, "Np 5f": 0.68, "Cu 3d": 0.049, "As 4s": 0.017, "As 4p": 0.19}}, "ground_state": {"method": "r²SCAN", "program": "our DFT code", "energy_above_hull_meV_per_atom": 11, "magnetic_order": "antiferromagnetic"}, "notes_on_the_results": {"notes": ["Part of Np 6d lies far down, among the s bands, which pull its lower mark down to −11.1 eV, and can pull its centre too, which comes out at −3.79 eV, so neither is given as a value.", "Within 1.5 eV of the Fermi level the density of states, per eV and atom and averaged over about 0.1 eV, is highest (2.04) at −0.65 eV. It stays above half of that from −0.88 to −0.48 eV. Within 1.5 eV of the Fermi level it is lowest (0.22) at +0.40 eV.", "The remaining notes are on the crystal's structure and ground state.", "The crystal lies 11 meV per atom above another structure of this formula, one from our own calculations in space group I4/mmm.", "Against the structure on which the magnetic orders were first compared, the lowest one's relaxation strains the crystal by up to 3.2% and shifts atoms by up to 0.04 Å."]}, "run_times": {"this_property": ["Our DFT code, r²SCAN single point with density of states (16 atoms, 196 k-points, 1,008-point k-mesh for the density of states, spin-polarised): 2.0 min on 16 vCPUs (AMD EPYC)."]}}